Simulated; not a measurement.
{"material": "amorphous Sb₄₀Se₃₁Te₂₉", "family": "selector and phase-change alloys", "design": {"base": "Sb", "second": "Te", "second_percent": 29, "third": "Se", "third_percent": 31, "fourth": null, "fourth_percent": 0}, "nominal_atomic_percent": {"Sb": 40.0, "Se": 31.0, "Te": 29.0}, "method": "One cell of this glass, which learned potentials quenched from the melt and DFT then relaxed. One cell's values scatter about the glass's. The melts were cooled under a load, which was chosen to bring six trial glasses near their measured densities. So fast a quench leaves more disorder than a real glass has, and the composition may really crystallise or unmix. The cells were relaxed in r²SCAN+rVV10 at one k-point, without spin, first by VASP and then more tightly by our DFT code, which moved this cell's atoms by up to 0.05 Å. The density, the neighbours, the spectrum and HSE06's levels are our DFT code's, of the cells as it left them. The moduli, the formation energy and any dielectric constant are VASP's, of the cells as VASP had left them. A cell counts as relaxed if no force is over 0.15 eV/Å. A learned potential proposes how the ions follow a strain or a field, and directions in which it slides are pinned. That can leave one cell's modulus a fifth too high. The moduli are Voigt's averages, an upper bound. Neighbours are counted within 0.4 Å of the sum of their covalent radii but not across four-membered rings, and their means are over the atoms. The mean bond length averages each kind of bond's median. The formation energy is from the elements' crystals and molecules, whose runs had their own cutoff and k-meshes, with no correction. The electrons' responses are plain r²SCAN's. The spectrum is our DFT code's, of independent electrons on a 2×2×2 mesh, with the empty bands raised by HSE06's shift. Tauc's line is fitted where α is 100,000 to 400,000 per cm. The index is at 1550 nm, from that spectrum alone. The index leaves out the defects' absorption, below the Tauc gap or under 0.25 eV in r²SCAN. From that cut up to the foot of the range of Tauc's fit, or to 0.2 eV above the cut if that is higher, ε₂ is capped by a curve of Tauc's form, (1 − cut/E)², which is scaled to meet the spectrum there, so that ε₂ falls to zero with no step. That shape is a choice. The cut, and the share of ε₂ that the cap keeps, are the whole glass's. A nearly gapless cell's index can be a fifth from the others'. In plain r²SCAN this cell's gap is 0.29 eV at Γ, but 0.01 eV on the spectrum's mesh, so a gap at Γ overstates its band gap.", "check_against_measurements": {"summary": "Against measurements on chalcogenide films and glasses, this method's mean error, and its root-mean-square error in a change, were: density 3% low and 4% (32 cases, and 1 with no value); Young's modulus 14% low and 20% (32 cases); index 7% high and 11% (18 cases); dielectric constant κ 4% high and 24% (8 cases, and 2 with no value); Tauc gap 22% low and 29% (27 cases). Over amorphous materials of all sorts, they were 1% high and 2% for 50 bond lengths, and 1% high and 13% for 53 coordination numbers. Between like materials the Tauc gap did no better than predicting no change. There were too few cases to judge dielectric constant κ. No formation energy or thermal conductivity was compared. The check didn't have the cap on the spectrum, or our DFT code's relaxation, spectra and levels, so the errors with those are untested.", "properties": {"density": {"bar": "met", "least_change_taken_as_resolved": "10%"}, "Young's modulus": {"bar": "missed, with an error in a change of 20%, against a bar of 13% and 44% for predicting no change", "least_change_taken_as_resolved": "22%"}, "refractive index": {"bar": "missed, with an error in a change of 11%, against a bar of 3.5% and 22% for predicting no change", "least_change_taken_as_resolved": "13%"}, "mean bond length": {"bar": "missed, with an error in a change of 2.7% among films, against a bar of 2% and 22% for predicting no change", "least_change_taken_as_resolved": "4%"}, "mean coordination number": {"bar": "missed, with an error in a change of 13% (15% among films), against a bar of 10% and 69% for predicting no change", "least_change_taken_as_resolved": "17%"}}, "failed": {"Tauc gap, between like materials": "an error in a change of 29%, against a bar of 9% and 24% for predicting no change"}}, "atoms_in_the_cell": {"Sb": 40, "Se": 31, "Te": 29}, "density_g_per_cm3": 5.642, "youngs_modulus_gpa": null, "mean_coordination": 2.74, "mean_bond_length_angstrom": 2.79, "formation_energy_ev_per_atom": -0.095, "refractive_index": 4.172, "tauc_gap_ev": 0.832, "bulk_modulus_gpa": null, "shear_modulus_gpa": null, "hse06_gap_between_levels_at_gamma_ev": 0.431, "failures": ["It gave no response to a field. The electrons didn't reach self-consistency."], "structure_from_the_learned_potential": {"cubic_cell_side_angstrom": 14.703, "positions_angstrom": {"Sb": [[3.507, 11.398, 10.941], [6.003, 6.256, 7.97], [13.011, 9.747, 6.747], [8.365, 14.593, 13.856], [12.062, 1.686, 6.584], [6.735, 10.594, 3.623], [2.951, 4.001, 12.948], [12.568, 11.278, 13.292], [7.009, 6.08, 4.001], [9.466, 9.807, 0.339], [8.899, 0.777, 10.114], [13.855, 12.275, 10.789], [5.725, 7.99, 11.628], [9.592, 4.712, 8.785], [14.533, 4.548, 9.837], [8.718, 8.966, 7.066], [2.035, 6.466, 9.617], [14.303, 13.104, 5.368], [9.716, 7.657, 12.022], [14.357, 6.057, 4.172], [5.08, 13.963, 1.986], [0.111, 14.405, 0.874], [3.746, 6.674, 1.645], [10.388, 12.347, 8.266], [6.226, 12.285, 7.083], [8.669, 2.114, 3.996], [11.686, 9.503, 3.512], [4.91, 0.811, 9.56], [2.541, 10.525, 1.543], [13.766, 1.014, 12.235], [5.62, 10.313, 14.647], [13.6, 5.22, 12.534], [1.349, 1.048, 7.789], [10.492, 5.941, 1.868], [1.516, 2.103, 4.111], [8.319, 3.862, 12.768], [5.414, 2.947, 1.951], [11.692, 2.272, 1.453], [2.169, 8.552, 6.422], [1.285, 8.3, 12.143]], "Se": [[6.103, 1.033, 3.852], [0.437, 11.226, 7.027], [14.501, 2.326, 14.3], [11.726, 10.191, 9.015], [13.216, 14.26, 7.576], [1.055, 10.451, 10.39], [8.409, 7.324, 9.101], [6.293, 8.25, 6.21], [6.011, 7.876, 2.041], [11.383, 11.125, 1.488], [9.941, 1.634, 12.557], [11.077, 7.776, 14.283], [10.793, 13.503, 10.515], [9.208, 8.776, 3.299], [9.572, 0.774, 1.951], [10.81, 4.244, 14.631], [8.144, 11.96, 5.343], [1.973, 14.258, 5.598], [9.998, 11.058, 12.728], [6.68, 10.444, 12.292], [0.167, 7.666, 7.762], [1.211, 5.84, 13.69], [4.085, 5.246, 10.971], [1.255, 8.151, 3.993], [3.708, 12.213, 14.573], [7.709, 4.288, 2.113], [11.58, 11.518, 5.304], [3.9, 8.42, 13.442], [4.842, 5.0, 14.631], [10.42, 5.097, 11.405], [7.635, 6.788, 13.313]], "Te": [[7.844, 11.105, 9.126], [2.81, 1.055, 1.565], [9.841, 0.078, 5.707], [4.255, 12.09, 4.016], [7.008, 0.3, 7.623], [0.995, 4.375, 2.371], [3.836, 2.357, 7.429], [0.111, 3.296, 6.572], [12.149, 13.932, 14.261], [7.264, 4.221, 6.452], [7.628, 12.191, 1.403], [4.324, 9.369, 9.216], [7.066, 3.352, 10.242], [13.282, 7.746, 11.246], [3.104, 5.828, 7.014], [6.079, 1.501, 14.149], [4.312, 5.092, 3.979], [3.323, 13.209, 8.774], [13.762, 0.839, 3.388], [13.128, 7.021, 1.803], [11.958, 5.853, 7.624], [1.006, 13.665, 12.504], [0.447, 9.59, 14.516], [6.983, 13.748, 11.51], [11.427, 2.411, 9.272], [0.249, 11.825, 2.475], [1.282, 2.346, 10.687], [11.367, 3.865, 3.81], [10.561, 7.01, 5.564]]}}, "structure_relaxed_by_dft": {"cubic_cell_side_angstrom": 14.802, "positions_angstrom": {"Sb": [[3.444, 11.488, 11.057], [5.88, 6.115, 7.885], [13.018, 9.876, 6.807], [8.725, 14.663, 14.053], [12.017, 1.651, 6.403], [6.78, 10.603, 3.781], [3.005, 3.931, 12.79], [12.661, 11.396, 13.403], [7.102, 6.002, 3.765], [9.566, 9.876, 0.313], [9.073, 0.907, 10.198], [13.946, 12.376, 10.907], [5.714, 8.036, 11.811], [9.492, 4.736, 8.835], [14.556, 4.522, 9.588], [8.529, 8.944, 7.511], [1.977, 6.435, 9.526], [14.347, 13.162, 5.31], [9.81, 7.669, 12.043], [14.366, 6.125, 4.22], [5.15, 14.022, 2.166], [0.189, 14.542, 0.853], [3.889, 6.632, 1.446], [10.655, 12.664, 8.384], [6.279, 12.284, 7.347], [8.66, 2.099, 3.929], [11.724, 9.579, 3.546], [4.849, 0.727, 9.499], [2.494, 10.515, 1.58], [13.852, 1.109, 12.364], [5.579, 10.403, 0.106], [13.69, 5.189, 12.421], [1.289, 1.0, 7.77], [10.598, 6.144, 1.632], [1.602, 2.177, 4.098], [8.534, 4.024, 12.978], [5.496, 2.95, 1.737], [11.806, 2.388, 1.544], [2.084, 8.751, 6.475], [1.37, 8.261, 12.185]], "Se": [[6.121, 1.167, 3.864], [0.375, 11.313, 7.041], [14.671, 2.311, 14.471], [11.869, 10.443, 9.104], [13.205, 14.367, 7.496], [1.054, 10.499, 10.488], [8.1, 7.225, 9.446], [6.321, 8.177, 6.262], [6.147, 7.802, 1.958], [11.401, 11.229, 1.57], [10.097, 1.663, 12.608], [11.304, 7.963, 14.262], [11.157, 13.813, 10.606], [9.287, 8.768, 3.266], [9.692, 0.74, 1.895], [11.087, 4.312, 14.648], [8.24, 11.611, 5.691], [1.908, 14.345, 5.633], [10.117, 11.199, 12.843], [6.724, 10.407, 12.607], [0.147, 7.872, 7.989], [1.203, 5.743, 13.563], [4.108, 5.203, 10.851], [1.079, 8.32, 4.124], [3.683, 12.302, 0.026], [7.843, 4.228, 1.9], [11.642, 11.606, 5.358], [3.872, 8.419, 13.642], [4.938, 4.972, 14.534], [10.508, 5.128, 11.435], [7.873, 6.759, 13.5]], "Te": [[8.053, 11.648, 9.653], [2.886, 1.116, 1.65], [9.751, 0.037, 5.627], [4.461, 12.244, 4.378], [7.029, 0.225, 7.653], [0.989, 4.488, 2.439], [3.788, 2.275, 7.394], [0.012, 3.277, 6.621], [12.333, 14.062, 14.396], [7.28, 4.124, 6.474], [7.609, 12.219, 1.499], [4.404, 9.385, 9.488], [7.164, 3.294, 10.457], [13.437, 7.75, 11.282], [3.033, 5.961, 6.869], [6.201, 1.051, 14.169], [4.439, 4.922, 3.786], [3.297, 13.195, 8.799], [13.928, 0.912, 3.413], [13.247, 7.178, 1.816], [11.82, 6.283, 8.04], [1.008, 13.859, 12.532], [0.496, 9.676, 14.527], [7.17, 13.746, 11.519], [11.455, 2.524, 9.121], [0.243, 11.864, 2.455], [1.233, 2.447, 10.705], [11.352, 4.08, 3.792], [10.381, 7.345, 5.938]]}}, "structure_as_vasp_had_left_it": {"cubic_cell_side_angstrom": 14.801, "positions_angstrom": {"Sb": [[3.463, 11.48, 11.059], [5.87, 6.102, 7.885], [13.032, 9.88, 6.802], [8.737, 14.659, 14.074], [12.035, 1.652, 6.38], [6.787, 10.592, 3.779], [3.008, 3.932, 12.792], [12.667, 11.366, 13.389], [7.093, 6.009, 3.78], [9.559, 9.871, 0.31], [9.072, 0.909, 10.195], [13.94, 12.371, 10.893], [5.718, 8.019, 11.804], [9.484, 4.737, 8.829], [14.537, 4.542, 9.611], [8.508, 8.955, 7.521], [1.974, 6.451, 9.534], [14.362, 13.155, 5.3], [9.801, 7.677, 12.029], [14.354, 6.119, 4.23], [5.149, 14.016, 2.148], [0.194, 14.541, 0.835], [3.871, 6.641, 1.45], [10.688, 12.694, 8.358], [6.279, 12.284, 7.352], [8.646, 2.106, 3.92], [11.739, 9.566, 3.538], [4.877, 0.735, 9.508], [2.513, 10.511, 1.613], [13.83, 1.101, 12.356], [5.583, 10.386, 0.097], [13.677, 5.197, 12.435], [1.301, 0.994, 7.786], [10.57, 6.144, 1.629], [1.589, 2.166, 4.124], [8.537, 4.023, 12.989], [5.474, 2.95, 1.742], [11.809, 2.383, 1.549], [2.088, 8.761, 6.47], [1.365, 8.271, 12.187]], "Se": [[6.107, 1.167, 3.861], [0.4, 11.311, 7.04], [14.642, 2.313, 14.47], [11.902, 10.474, 9.106], [13.219, 14.363, 7.496], [1.065, 10.498, 10.485], [8.071, 7.215, 9.458], [6.31, 8.167, 6.256], [6.132, 7.817, 1.969], [11.408, 11.223, 1.562], [10.096, 1.67, 12.613], [11.295, 7.95, 14.262], [11.18, 13.823, 10.603], [9.299, 8.752, 3.241], [9.694, 0.717, 1.894], [11.074, 4.304, 14.645], [8.254, 11.576, 5.708], [1.926, 14.348, 5.632], [10.12, 11.172, 12.82], [6.722, 10.406, 12.586], [0.149, 7.879, 7.991], [1.205, 5.746, 13.565], [4.113, 5.211, 10.849], [1.057, 8.327, 4.123], [3.685, 12.294, 0.035], [7.829, 4.228, 1.903], [11.662, 11.62, 5.35], [3.871, 8.421, 13.644], [4.933, 4.978, 14.538], [10.502, 5.127, 11.432], [7.865, 6.769, 13.5]], "Te": [[8.072, 11.661, 9.653], [2.875, 1.109, 1.642], [9.751, 0.032, 5.606], [4.476, 12.231, 4.393], [7.05, 0.235, 7.638], [0.984, 4.486, 2.445], [3.798, 2.283, 7.397], [0.011, 3.268, 6.614], [12.324, 14.039, 14.382], [7.293, 4.12, 6.457], [7.615, 12.225, 1.496], [4.403, 9.372, 9.471], [7.159, 3.286, 10.451], [13.428, 7.766, 11.284], [3.017, 5.955, 6.868], [6.198, 1.042, 14.198], [4.42, 4.936, 3.797], [3.313, 13.197, 8.798], [13.913, 0.899, 3.417], [13.231, 7.172, 1.816], [11.814, 6.304, 8.053], [1.01, 13.866, 12.535], [0.505, 9.687, 14.548], [7.165, 13.745, 11.507], [11.453, 2.531, 9.105], [0.241, 11.864, 2.446], [1.222, 2.45, 10.706], [11.333, 4.078, 3.803], [10.373, 7.366, 5.944]]}}, "notes_on_the_results": {"why_null": "Values of youngs_modulus_gpa, bulk_modulus_gpa and shear_modulus_gpa that aren't known to be sound are left out."}, "run_times": ["melt and quench on a learned NEP in LAMMPS, and an anneal on PET-MAD-S 1.6, 6 runs (100 atoms): 837 to 2,028 s each on 4 vCPUs (AMD EPYC, Intel Xeon).", "r²SCAN+rVV10 relaxation in our DFT code, 5 runs (100 atoms): 93 to 122 s each on 8 vCPUs (AMD EPYC).", "r²SCAN optical spectrum and HSE06 levels in our DFT code, 5 runs (100 atoms): 122 to 198 s each on 16 vCPUs (AMD EPYC)."]}